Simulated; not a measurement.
{"formula": "K4LiRh3O8", "space_group": "R-3m", "property": "orbital make-up of the electronic states", "method": {"name": "r²SCAN, with Löwdin's projections of the states", "program": "our DFT code", "known_error": "In our tests on 61 crystals, our DFT code and VASP agreed within 0.05 eV on a centre and 1 point on a share nine times in ten, but another choice of orbitals often changes a share by 10 to 60% of itself, and typically moves a centre by 0.1 eV, or by 0.3 for an early metal's d and 0.7 for a metal's p."}, "notes": ["Our DFT code projects the states on free atoms' orbitals, made orthogonal by Löwdin's method, and our own script averages over energy, so counts and shares are approximate.", "A shell's centre is the mean energy of the middle 80% of its filled states, over all its element's atoms, and its marks are the means around their 10% and 90% points. Its count includes its share of the bonds, so a formally empty shell has one too.", "What a shell has below the lowest energy that is counted, as in the 2s bands of N, O and F, is left out, so its count can be short.", "Energies are from the valence-band top, and states are counted down to −12 eV, or −17 for K 3p. A shell may have gaps between its marks, so its centre is a mean and needn't be a level. Weight in a distant band can pull a mark far out, and the centre too.", "The shares of the highest filled and the lowest empty state are means over any states that are degenerate with them. Those within 0.3 eV can differ, since a flatter band nearby can outweigh that state.", "The rest of the states lies in shells that aren't named, such as most elements' outer s, or in no orbital, as between the atoms. Most metals' empty p shells aren't projected on, so their neighbours' counts and shares take in part of that weight.", "The remaining notes are on the crystal's structure and ground state.", "r²SCAN can choose the wrong magnetic order, or give one to a crystal that really has none."], "caution": "The crystal's structure or ground state is in some doubt; see the notes after the results.", "structure": {"cell": {"a": 6.313, "c": 17.36}, "sites": [["K", "3a", 0, 0, 0], ["K", "9e", 0.5, 0, 0], ["Li", "3b", 0, 0, 0.5], ["Rh", "9d", 0.5, 0, 0.5], ["O", "6c", 0, 0, 0.2248], ["O", "18h", 0.1556, 0.8444, 0.1094]], "relaxed_in": "r²SCAN", "starting_structure": "a calculated one from the Alexandria database"}, "values": {"filled_shells": {"K 3p": {"electrons_per_atom": 5.9, "centre_eV": -14.01, "lower_mark_eV": -14.8, "upper_mark_eV": -13.2}, "Rh 4d": {"electrons_per_atom": 7.1, "centre_eV": -3.07, "lower_mark_eV": -6.1, "upper_mark_eV": -0.7}, "O 2p": {"electrons_per_atom": 5.0, "centre_eV": -3.72, "lower_mark_eV": -6.0, "upper_mark_eV": -1.2}}, "shares_within_0.3_eV_of_the_valence_band_top_percent": {"Rh 4d": 55, "O 2p": 42, "the rest": 3}, "shares_within_0.3_eV_of_the_conduction_band_bottom_percent": {"Rh 4d": 55, "O 2p": 41, "the rest": 4}, "shares_of_the_highest_filled_state_percent": {"Rh 4d": 52, "O 2p": 46, "the rest": 2}, "shares_of_the_lowest_empty_state_percent": {"Rh 4d": 57, "O 2p": 40, "the rest": 3}}, "ground_state": {"method": "r²SCAN", "program": "our DFT code", "energy_above_hull_meV_per_atom": 0, "magnetic_order": "antiferromagnetic"}, "notes_on_the_results": {"notes": ["The highest energy at which K 3p holds most of the states is −13.10 eV, and the next band begins 6.30 eV above that.", "The remaining notes are on the crystal's structure and ground state.", "In its magnetic order, a distortion strains the crystal by up to 0.2% and shifts atoms by up to 0.02 Å, which is averaged out in the structure that is given.", "Without a U, the gap in r²SCAN of a compound with moments on an open d shell can be several times too narrow.", "The ground state leaves out spin–orbit coupling, which is strong on Rh, and can change or remove the moments, and with them the order and any gap."]}, "run_times": {"this_property": ["Our DFT code, r²SCAN single point with density of states (32 atoms, 144 k-points, 432-point k-mesh for the density of states, spin-polarised): 6.0 min on 16 vCPUs (Intel Xeon)."]}}